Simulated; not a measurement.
{"formula": "C16H14Cl2CuN4S2", "space_group": "P2_1/c", "property": "magnetic ground state among collinear orders", "method": {"name": "r²SCAN+rVV10", "program": "dft", "known_error": "On insulators without a U in our tests, it told rightly whether a magnet has a net moment or is an antiferromagnet in 124 of 135, missed measured ordered moments by 0.4 μB on average, and gave an order to 9 of 22 that really have none. Its competing phases and elements may have used any of our builds. Put on one zero, their energies agreed within 0.13 meV per atom in nine of ten, but about one magnetic run in fifty ended in another state."}, "notes": ["The moments are spins alone, and a site's is that within a sphere whose radius is about 0.4 of its atom's shortest bond.", "A label such as N1 counts that element's sites, in the structure's order.", "r²SCAN binds monovalent Cu in halides too weakly against divalent Cu and the metal, by 0.3 to 0.5 eV for each Cu atom in our tests against measurement. So it makes the real CuCl, CuBr and CuI unstable, and halides with less Cu too stable.", "Without a U, the gap in r²SCAN+rVV10 of a compound with moments on an open d shell can be several times too narrow."], "caution": "Some of these results are doubtful; see the notes after them.", "structure": {"cell": {"a": 8.546, "b": 9.897, "c": 12.091, "beta": 122.36}, "sites": [["Cu", "2a", 0, 0, 0], ["C", "4e", 0.0043, -0.0156, 0.6559], ["C", "4e", 0.0303, 0.5204, 0.7488], ["C", "4e", 0.158, 0.5965, 0.1952], ["C", "4e", 0.2319, 0.5934, 0.4054], ["C", "4e", 0.4311, 0.2179, 0.9248], ["C", "4e", 0.4698, 0.1368, 0.4647], ["C", "4e", 0.4798, 0.0924, 0.5779], ["C", "4e", 0.4905, 0.0431, 0.3872], ["N", "4e", 0.0803, 0.5211, 0.375], ["N", "4e", 0.2737, 0.6332, 0.3194], ["H", "4e", 0.0883, 0.5149, 0.9446], ["H", "4e", 0.149, 0.5811, 0.7704], ["H", "4e", 0.1901, 0.635, 0.1255], ["H", "4e", 0.3187, 0.2088, 0.8219], ["H", "4e", 0.3961, 0.1616, 0.9861], ["H", "4e", 0.4639, 0.1654, 0.6379], ["H", "4e", 0.479, 0.0763, 0.2974], ["S", "4e", 0.3783, 0.6299, 0.5715], ["Cl", "4e", 0.1349, 0.2041, 0.063]], "relaxed_in": "r²SCAN+rVV10", "starting_structure": "a measured one from the Crystallography Open Database"}, "values": {"magnetic_order": "ferromagnetic", "kind_of_order_is_decided_in_this_method": false, "net_moment_μB_per_formula_unit": 1.0, "magnetisation_T": 0.027, "site_moments_μB": {"Cu": 0.57, "N1": 0.06, "Cl": 0.09}, "list_of_orders": [{"order": "spins opposed in half of the Cu–Cu pairs at 7.81 Å and none at 8.55 Å", "energy_meV_per_magnetic_atom": -0.1}, {"order": "spins opposed in all of the Cu–Cu pairs at 7.81 Å and all at 8.55 Å", "energy_meV_per_magnetic_atom": -0.1}, {"order": "spins opposed in all of the Cu–Cu pairs at 7.81 Å and none at 8.55 Å", "energy_meV_per_magnetic_atom": -0.1}, {"order": "spins opposed in half of the Cu–Cu pairs at 7.81 Å and all at 8.55 Å", "energy_meV_per_magnetic_atom": -0.1}, {"order": "parallel spins", "energy_meV_per_magnetic_atom": 0}]}, "ground_state": {"method": "r²SCAN+rVV10", "program": "dft", "energy_above_hull_meV_per_atom": 266}, "notes_on_the_results": {"notes": ["By their coarse meshes of k-points, the list's energies can be several meV off.", "Its volume ends 6% smaller than in the measured structure from which it began. The calculation leaves out thermal and zero-point expansion.", "The magnetic order is undecided, since the lowest states are too close to rank with confidence. One of them has opposed spins and no net moment, and the values are for another. The spins lie 7.8 Å or more apart and hardly couple, so they would be paramagnetic at all but the lowest temperatures.", "No state is clearly lower than this one, of those found from seven collinear starts. The list's distances and energies, per Cu, are from rougher runs with fewer k-points, on the structure relaxed from parallel spins. With the two compared states relaxed and with the full k-points, the lowest of them lies 0.1 meV per Cu below this state, which is too little to count. The list leaves out further states, from 0.0 up."]}}